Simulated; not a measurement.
{"formula": "Y6Si2Te3Se", "space_group": "C2/m", "property": "optical response and colour of a metal", "method": {"name": "r²SCAN+rVV10", "program": "dft", "known_error": "In our tests on 21 metals, its reflectance near 633 nm missed the measured one by 4 percentage points in the median, but by 19 to 28 in copper, TiN and AuAl₂, and in an earlier test by 38 in VN."}, "notes": ["The spectrum is that of independent particles, without local fields or spin–orbit coupling. The free electrons' damping isn't calculated, but taken as 0.1 eV. The transitions between bands are smeared by 0.1 eV, and their lifetimes, which would smooth peaks and dips, are left out.", "A reflectance is a flat surface's at normal incidence, and the colour is that of its mirror reflection in daylight. They and ε are means over polarisations. The film is free-standing and has that mean ε, and the sunlight is AM1.5G. The sphere is far smaller than the wavelength, and a value for a range is a mean over photon energy. The dip is the lowest clear local minimum from 390 to 750 nm, and its place is only rough.", "The lowest plasmon is taken as the first energy at which ε₁ rises through zero with an ε₂ under 2, or under 5 if that zero is sharp. The strongest peak of energy loss can lie far higher."], "structure": {"cell": {"a": 18.576, "b": 4.195, "c": 8.553, "beta": 104.64}, "sites": [["Y", "4i", 0.1649, 0, 0.6082], ["Y", "4i", 0.1737, 0, 0.0661], ["Y", "4i", 0.4884, 0, 0.2563], ["Si", "4i", 0.3334, 0, 0.1676], ["Te", "2a", 0, 0, 0], ["Te", "4i", 0.337, 0, 0.6651], ["Se", "2c", 0, 0, 0.5]], "relaxed_in": "r²SCAN+rVV10", "starting_structure": "a calculated one from the Alexandria database"}, "values": {"unscreened_plasma_energy_of_free_electrons_eV": 3.46, "least_unscreened_plasma_energy_over_polarisations_eV": 2.88, "polarisation_of_plasmon_and_onset": "in the direction in which the crystal conducts best", "lowest_plasmon_eV": 1.06, "interband_onset_eV": null, "width_of_clear_window_above_plasmon_eV": 0.0, "reflectance_percent": {"450 nm": 31, "550 nm": 32, "633 nm": 36, "650 nm": 36}, "permittivity_at_633_nm": {"ε1": 5.1, "ε2": 9.6}, "dip_in_reflectance": {"wavelength_nm": 420, "reflectance_percent": 30}, "interband_ε2": {"0.5 eV": 11, "0.75 eV": 3.6, "1 eV": 2.3, "1.25 eV": 5.0, "1.5 eV": 8.6, "2 eV": 9.1, "3 eV": 7.1, "5 eV": 9.2}, "colour_CIELAB": {"L*": 64, "a*": 2, "b*": 2, "C*": 3}, "sunlight_absorbed_by_an_opaque_piece_percent": 63, "daylight_through_a_10_nm_film_percent": 46, "width_of_hyperbolic_range_eV": 0.05, "absorption_of_a_small_sphere_in_water_um2_per_um3": {"400 to 700 nm": 15, "700 to 1350 nm": 8.8}, "mean_interband_ε2_from_800_to_2500_nm": 5.0}, "ground_state": {"method": "r²SCAN+rVV10", "program": "dft", "energy_above_hull_meV_per_atom": 11, "magnetic_order": "none"}, "notes_on_the_results": {"notes": ["The free electrons' plasma energy is 3.46 eV (3.9 along b, 3.5 at 44° from a and 2.9 at 29° from c). The plasmon is given for light polarised in the direction in which the crystal conducts best. With the transitions between bands, the lowest plasmon lies at 1.06 eV, where that polarisation's ε₁ rises through zero and ε₂, with the free electrons' part, is 3.1. With such a loss a zero counts only if its width is under a fifth of its energy, and this one's width is 0.14 eV, which depends on the assumed damping.", "Up to 8 eV, the mean ε₂ of the transitions between bands has local peaks of 9.7 at 1.8 eV and 9.5 at 4.7 eV. For light polarised in the direction in which the crystal conducts best, the ε₂ of the transitions between bands is already over 1 at 0.3 eV, the lowest energy that is looked at, so no onset is given. It is over 1 at the plasmon, so no clear window, in which it would stay under 1, opens there.", "Between 0.5 and 5 eV, a small sphere of it in water absorbs with its most prominent peak at 0.99 eV, where its cross-section for each volume is 20 μm² per μm³ and ε is −3.2 + 3.2i for the polarisation that absorbs most. By 5 eV that cross-section has risen further, to 42. The sphere's plasmon needs ε₁ near −3.5 and a small ε₂.", "From 0.94 eV to 0.99 eV the crystal is hyperbolic: ε₁ is negative for one polarisation and positive for another, and in both larger in size than ε₂. The loss matters least at 0.96 eV, where ε is −4.6 + 3.4i along b and 3.7 + 2.8i at 30° from a. Its lower end is set by the positive ε₁, and just beyond it ε is 2.9 + 3.0i at 31° from a. Its upper end is set by the negative ε₁, and just beyond it ε is −2.7 + 3.1i along b."]}, "run_times": {"this_property": ["r²SCAN+rVV10 single point with independent-particle optics (12 atoms, 192 k-points, 96-point k-mesh for the optics, 189 bands, k·p interpolation between the k-points): 45 s on 16 vCPUs (AMD EPYC)."]}}